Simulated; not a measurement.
{"film": "amorphous In–Ga–Zn oxide (In:Ga:Zn = 1:3:6)", "defect": "an oxygen vacancy", "method": "Plane-wave PAW DFT in VASP 6.6.1, with the potentials In_d, Ga_d_GW, Zn, O and H, at 450 eV, in a periodic amorphous cell of about 72 metal atoms, made self-consistent at the one k-point (¼, ¼, ¼). Each run begins with a rough one in PBEsol, which in a charged cell gives a BRMIX warning, as it starts from neutral atoms. Every run is a single point at a structure that r²SCAN relaxed in our DFT code, in a cell that a learned potential had quenched. A defect's structure is a minimum from a search about one site. It needn't be the lowest there, nor its charge the stable one. The cell has one defect for about 100 O, and a uniform background cancels any charge. Its O are matched to the perfect film's by the least movement, which also names any vacant site, and a distance from the defect is from the nearest of that site and its H. r²SCAN and LAK are meta-GGAs, and HSE06 is a screened hybrid. A quadrupole coupling, as NMR sees it, is C_Q = eQV_zz/h, where V_zz is the largest principal value in size of the electric field gradient at the nucleus, with the atoms at rest and no spin. η is that tensor's asymmetry, from 0 to 1, and near 1 the sign of C_Q means little. Q is 2.85783 for ²H, −25.58 for ¹⁷O, 772 for ¹¹⁵In, 107 for ⁷¹Ga and 122 for ⁶⁷Zn, in mb (Pyykkö, Mol. Phys. 116, 1328, 2018), the last good to 8%. The cores are frozen, so their polarisation is left out. The atoms described are any H, any hydroxyl's O, the nearest metal to any H on metal and, where electrons are trapped, the nearby metal or pair of metals whose spheres gain most s electrons in r²SCAN. Beside an H, those must also match the metals that hold the electrons in our DFT code. If that leaves no O or no metal, the most changed one is added, which is that within 4 Å whose 1s level the defect moves most, up or down. In, Ga and Zn count as bonded to O within 2.65, 2.35 and 2.5 Å, and to H within 2.45, 2.2 and 2.25, and H to O within 1.3.", "film's_making": "The film is modelled by 8 cubic, periodic and stoichiometric cells of 154 atoms, with no surface and no hydrogen of their own. A learned potential cooled each from a melt, at 10 K/ps from 1,900 to 700 K, at no pressure. r²SCAN relaxed the cells to zero pressure, though a cube keeps a shear stress of about 1 GPa, and aged them: it put a vacancy (neutral, and +2) or a proton at each O, or a hydride beside each metal atom, relaxed, undid that and relaxed again, and kept any form that was over 0.04 eV lower with no O–O or metal–metal bond. A wider search can still find lower ones. A sputtered or ALD film isn't made so, and its structure may differ.", "known_errors": "Against PySCF's r²SCAN with all electrons in 11 small molecules, the gradients at In, Ga and Zn were on average 10 to 12% too small with the usual potentials, and 2 to 4% with semicore ones, which free the next s and p shells. With either they were about 4% too small at O, and 3% too large at H. In four cells of amorphous InGaZnO₄, semicore potentials raised In's by 10%, Ga's by 9% and Zn's by 4%. No value here is corrected for that. In five defects' cells with the usual potentials, a cutoff of 600 eV or four k-points moved an element's in r²SCAN by under 1% on average. No larger cell was tried, and no second code has repeated a film.", "lab_check": "Against seven measured couplings of Zn, Ga and O in crystalline oxides and hydroxides, r²SCAN's median miss was 20%, which misses our bar of 15%, LAK's 20% and HSE06's 18%. r²SCAN's were 20 to 26% too small at three Ga, 43% at the one Zn, and up to 17% too large at three O. With semicore potentials, which we tried afterwards, its median miss was 18%. We found none at In or H, or in a film.", "series": "Quadrupole couplings: oxygen vacancies in amorphous In–Ga–Zn oxide (In:Ga:Zn = 1:3:6)", "cell": {"name": "cell 4, site 70, from a later search", "atoms_with_no_defect": "In7 Ga21 Zn42 O84", "side_Å": 12.47, "film's_density_g/cm³": 5.44}, "charge": "+2", "metals_about_the_vacant_site_in_the_perfect_film": "GaZn2", "atoms_within_4_Å_of_the_defect_or_described_below,_by_their_numbers_in_this_cell,_xyz_in_Å": "the vacant site: 0.00 0.00 0.00; Zn 61: -0.14 1.75 -0.50; O 148: -1.01 1.06 1.18; Ga 22: -0.04 -0.05 2.40; O 78: -1.95 -1.46 -0.13; Zn 68: -0.60 -2.00 -1.32; O 152: 1.00 1.09 -2.05; Zn 39: -2.66 0.39 0.36; Ga 15: 2.20 -0.31 -1.68; O 139: 1.27 -1.90 -1.72; O 141: -0.60 -1.74 2.31; O 150: 3.05 0.26 -0.13; O 108: 1.56 0.97 2.60; O 87: 1.39 2.87 0.16; O 140: -1.25 -1.18 -3.05; Zn 30: -2.04 -2.71 1.42; O 84: -1.26 3.34 -0.94; Ga 10: 1.74 2.75 1.96; O 110: 2.67 -2.01 1.96; Zn 31: -1.47 2.63 2.48; Zn 53: 2.19 2.82 -1.80", "about_this_form": ["The film doesn't go back once this defect is undone, so its changes include a lasting rearrangement."], "nuclei": [{"nucleus": "¹⁷O of atom 148", "is": "the most changed O within 4 Å", "neighbours_(and_how_many_O_each_metal_has)": "Ga at 1.90 Å (4 O), Zn at 1.97 Å (4 O), Zn at 2.02 Å (4 O), Zn at 2.09 Å (4 O)", "from_the_defect_Å": 1.88, "in_the_perfect_film": "Ga at 1.90 Å (4 O), Zn at 1.99 Å (4 O), Zn at 2.02 Å (4 O), Zn at 2.10 Å (5 O)", "moved_from_there_Å": 1.22, "in_the_perfect_film_in_r²SCAN": {"C_Q_MHz": 3.01, "η": 0.7}, "C_Q_MHz": {"r²SCAN": -2.75, "LAK": -2.61, "HSE06": -2.9}, "η": {"r²SCAN": 0.82, "LAK": 0.9, "HSE06": 0.77}}, {"nucleus": "⁷¹Ga of atom 22", "is": "the most changed metal within 4 Å", "neighbours": "O at 1.79, 1.90, 1.91 and 1.94 Å; nearest metal Ga at 2.81 Å", "from_the_defect_Å": 2.4, "in_the_perfect_film": "O at 1.79, 1.82, 1.90 and 1.91 Å; nearest metal Zn at 3.13 Å", "moved_from_there_Å": 0.59, "in_the_perfect_film_in_r²SCAN": {"C_Q_MHz": -18.1, "η": 0.21}, "C_Q_MHz": {"r²SCAN": 29.2, "LAK": 29.2, "HSE06": 30.4}, "η": {"r²SCAN": 0.98, "LAK": 0.98, "HSE06": 0.99}}], "other_atoms_within_4_Å": {"columns": "the atom (and its neighbours), its distance from the defect in Å, C_Q in MHz in the perfect film in r²SCAN, the same here in r²SCAN, LAK and HSE06, and η here in r²SCAN", "rows": ["Zn 61 (4 O) 1.82 -29.8 -8.8 -9.1 -9.2 0.86", "O 78 (Zn4, was GaZn3) 2.44 -2.79 2.90 2.83 2.94 0.59", "Zn 68 (4 O) 2.47 19.9 -30.2 -30.5 -31.6 0.58", "O 152 (Ga2Zn2) 2.53 2.53 2.45 2.32 2.54 0.51", "Zn 39 (4 O) 2.71 36.7 37.9 38.8 38.3 0.21", "Ga 15 (4 O) 2.78 -8.4 11.8 11.8 12.3 0.24", "O 139 (InGaZn2) 2.86 3.56 4.58 4.27 4.78 0.12", "O 141 (GaZn2) 2.95 -4.59 -5.48 -5.22 -5.67 0.77", "O 150 (Ga2Zn) 3.06 5.00 4.47 4.22 4.56 0.21", "O 108 (Ga3) 3.18 5.76 5.30 5.04 5.40 0.54", "O 87 (GaZn3) 3.19 -3.45 -2.69 -2.46 -2.86 0.30", "O 140 (Zn4) 3.50 -2.45 -2.74 -2.59 -2.85 0.46", "Zn 30 (4 O) 3.68 12.7 21.7 22.1 22.2 0.57", "O 84 (Zn4) 3.69 -2.21 2.19 2.02 2.27 0.53", "Ga 10 (4 O) 3.80 17.6 15.9 15.9 16.5 0.61", "O 110 (GaZn2) 3.88 4.96 4.45 4.14 4.59 0.70", "Zn 31 (4 O) 3.90 -13.7 -18.2 -18.4 -18.9 0.98", "Zn 53 (4 O) 4.00 21.1 -23.5 -23.8 -24.5 0.73"]}, "run_times": ["r²SCAN ground state, with core levels and field gradients, in VASP, 2 runs (153 to 154 atoms): 477 to 496 s each on 16 vCPUs (Intel Xeon).", "LAK ground state, with core levels and field gradients, in VASP (153 atoms): 539 s on 16 vCPUs (AMD EPYC).", "HSE06 ground state, with core levels and field gradients, in VASP (153 atoms): 2,802 s on 16 vCPUs (AMD EPYC)."]}